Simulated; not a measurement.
{"formula": "NbWMoMn", "space_group": "F-43m", "property": "Bader charges", "method": {"name": "r²SCAN, with Bader's analysis of the density", "program": "our DFT code", "known_error": "In our tests on over 100 crystals, our DFT code's and VASP's mean charges of an element differed by 0.01 e in the median, and by about 0.3 e at most, in perchlorates, where our DFT code's match a calculation with all the electrons."}, "notes": ["A Bader charge is not an oxidation state: in a salt it's usually smaller, and in an alloy it also counts how the atoms share the space.", "Our own script averages the atoms' charges, and gives any maximum of the density on a bond between two like atoms of a non-metal or metalloid to those atoms.", "Electrons between the atoms, as in an electride, count as an atom's unless the density has a maximum there.", "The values leave out spin–orbit coupling."], "values": {"mean_charges_e": {"Nb": 0.87, "W": -0.22, "Mo": -0.34, "Mn": -0.31}, "mean_basin_volumes_Å3": {"Nb": 13.5, "W": 17.4, "Mo": 16.0, "Mn": 12.9}}, "structure": {"cell": {"a": 6.209}, "sites": [["Nb", "4a", 0, 0, 0], ["W", "4b", 0.5, 0.5, 0.5], ["Mo", "4c", 0.25, 0.25, 0.25], ["Mn", "4d", 0.75, 0.75, 0.75]], "relaxed_in": "r²SCAN", "starting_structure": "a calculated one from the Alexandria database"}, "ground_state": {"method": "r²SCAN", "program": "our DFT code", "energy_above_hull_meV_per_atom": 139, "magnetic_order": "none"}, "run_times": {"this_property": ["Our DFT code, r²SCAN single point with Bader charges (4 atoms, 15×15×15 k-mesh): 12 s on 4 vCPUs (AMD EPYC)."]}}